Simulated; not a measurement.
{"formula": "CaGa2As2", "space_group": "R-3m", "property": "infrared spectrum", "method": {"name": "r²SCAN, from the harmonic vibrations at Γ and the Born charges", "program": "dft", "known_error": "In our tests of r²SCAN on 200 measured infrared and Raman lines of 41 crystals, half of the frequencies were within 1.6% and nine in ten within 7%, soft ones worst, but no intensity was compared with a measurement."}, "notes": ["By symmetry, the optical modes are 2A1g + 2Eg, seen in Raman spectra alone; and 2A2u + 2Eu, seen in infrared spectra alone.", "The lines are at their harmonic, transverse frequencies. Stability away from Γ wasn't calculated. Intensities are areas, averaged over directions and for a mole of the formula as it's written. A relative one has the largest as 100, and is null where symmetry forbids the line. Brackets give the direction of the field that is absorbed. Only the main shares of the kinetic energy are given. A line with no motion named may still stretch bonds."], "caution": "Some of these results are doubtful; see the notes after them.", "values": {"infrared_active_lines": 4, "strongest_line_cm-1": null}, "structure": {"cell": {"a": 3.987, "c": 24.966}, "sites": [["Ca", "3a", 0, 0, 0], ["Ga", "6c", 0, 0, 0.4513], ["As", "6c", 0, 0, 0.2564]], "relaxed_in": "r²SCAN", "starting_structure": "a calculated one from the Materials Project"}, "ground_state": {"method": "r²SCAN", "program": "dft", "energy_above_hull_meV_per_atom": 0, "magnetic_order": "none"}, "notes_on_the_results": {"notes": ["In r²SCAN the least direct gap is only 0.23 eV, which is too small for us to rely on the response to a field. So the spectrum's numbers are only as calculated, and none but the number of lines counts as a value.", "The Born charges, as means over directions and each element's atoms, are 2.78 for Ca, 1.79 for Ga and −3.18 for As.", "The remaining notes are on the crystal's structure and ground state.", "In r²SCAN, a gap as narrow as this crystal's is often half the real one, or less."]}, "run_times": {"this_property": ["r²SCAN DFPT Γ-point phonons, permittivity and Born charges with their ground state (5 atoms, 392 k-points, 392-point k-mesh for the density and further k-points of its own for the field's response): 59 s on 16 vCPUs (AMD EPYC)."]}}